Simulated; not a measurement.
{"formula": "YRuPdSi2", "space_group": "I-4m2", "property": "optical response and colour of a metal", "method": {"name": "r²SCAN", "program": "dft", "known_error": "In our tests on 21 metals, its reflectance near 633 nm missed the measured one by 4 percentage points in the median, but by 19 to 28 in copper, TiN and AuAl₂, and in an earlier test by 38 in VN."}, "notes": ["The spectrum is that of independent particles, without local fields or spin–orbit coupling. The free electrons' damping isn't calculated, but taken as 0.1 eV. The transitions between bands are smeared by 0.1 eV, and their lifetimes, which would smooth peaks and dips, are left out.", "A reflectance is a flat surface's at normal incidence, and the colour is that of its mirror reflection in daylight. They and ε are means over polarisations. The film is free-standing and has that mean ε, and the sunlight is AM1.5G. The sphere is far smaller than the wavelength, and a value for a range is a mean over photon energy.", "The lowest plasmon is taken as the first energy at which ε₁ rises through zero with an ε₂ under 2, or under 5 if that zero is sharp. The strongest peak of energy loss can lie far higher. Over 8 eV ε₁ often grazes zero, so the plasmon can be many eV wide, and another zero could have counted. Its energy hasn't been tested against measurement."], "values": {"unscreened_plasma_energy_of_free_electrons_eV": 4.2, "least_unscreened_plasma_energy_over_polarisations_eV": 3.66, "polarisation_of_plasmon_and_onset": "along c", "lowest_plasmon_eV": 16.67, "interband_onset_eV": null, "reflectance_percent": {"450 nm": 40, "550 nm": 53, "633 nm": 61, "650 nm": 61}, "permittivity_at_633_nm": {"ε1": -7.1, "ε2": 21}, "interband_ε2": {"0.5 eV": 43, "0.75 eV": 36, "1 eV": 34, "1.25 eV": 26, "1.5 eV": 24, "2 eV": 19, "3 eV": 9.0, "5 eV": 7.0}, "plasmonic_quality_−ε1/ε2_at_633_nm": 0.34, "colour_CIELAB": {"L*": 79, "a*": 3, "b*": 15, "C*": 15}, "sunlight_absorbed_by_an_opaque_piece_percent": 43, "daylight_through_a_10_nm_film_percent": 32, "width_of_hyperbolic_range_eV": 0.0, "absorption_of_a_small_sphere_in_water_um2_per_um3": {"400 to 700 nm": 21, "700 to 1350 nm": 5.1}, "mean_interband_ε2_from_800_to_2500_nm": 32}, "structure": {"cell": {"a": 4.058, "c": 10.036}, "sites": [["Y", "2a", 0, 0, 0], ["Ru", "2c", 0, 0.5, 0.25], ["Pd", "2d", 0, 0.5, 0.75], ["Si", "4e", 0, 0, 0.3789]], "relaxed_in": "r²SCAN", "starting_structure": "a calculated one from the Open Quantum Materials Database"}, "ground_state": {"method": "r²SCAN", "program": "dft", "energy_above_hull_meV_per_atom": 13, "magnetic_order": "none"}, "notes_on_the_results": {"notes": ["The free electrons' plasma energy is 4.20 eV (3.7 across c and 5.1 along c). The plasmon is given for light polarised along c, where the crystal conducts best. That polarisation's ε₁ first rises through zero at 2.54 eV, but with an ε₂ of 6.6 that is too damped to count as a plasmon. The lowest zero that is sharp, or has little loss, is the plasmon at 16.67 eV.", "For light polarised along c, the ε₂ of the transitions between bands is already over 1 at 0.3 eV, the lowest energy that is looked at, so no onset is given. A clear window, in which it stays under 1 just above the plasmon, is looked for only where the plasmon lies under 5 eV.", "At 633 nm, depending on the polarisation, it reflects 64% across c and 56% along c, a contrast of 7 points by the unrounded values.", "The absorption of a small sphere of it in water has no strong, clear peak between 0.5 and 5 eV, but rises to 49 μm² per μm³ by 5 eV. The sphere's plasmon needs ε₁ near −3.5 and a small ε₂.", "From 0.65 eV to 1.81 eV, ε₁ is negative for one polarisation and positive for another, and that is the widest of several such stretches. But to count as hyperbolic it has to be larger in size than ε₂ in both, and no such range is 0.05 eV wide. Within that stretch it comes nearest at 0.84 eV, where ε is 14 + 31i across c and −44 + 53i along c."]}, "run_times": {"this_property": ["r²SCAN single point with independent-particle optics (5 atoms, 864 k-points, 68 bands, k·p interpolation between the k-points): 49 s on 4 vCPUs (Intel Xeon)."]}}